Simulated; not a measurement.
{"material": "amorphous Zn₄₂Ge₂₉W₂₀Ga₉ oxide", "nominal_atomic_percent": {"Ga": 3.29, "Ge": 10.6, "O": 63.44, "W": 7.31, "Zn": 15.36}, "how_its_cells_were_made": "The learned potential PET-MAD-S 1.6 cooled 6 melts of about 100 atoms (starting temperature 2900 to 3800 K) at 64 to 83 K/ps, with its pressure corrected to DFT's, to 45% of their starting temperature, and then to 300 K in a few ps. VASP, in r²SCAN+rVV10 without spin, then relaxed each glass's atoms and volume at 0 K. Springs kept the hot anions from pairing. So fast a quench leaves more disorder than a real glass has, and the composition may really crystallise or unmix.", "cell": "Number 5 of 6. One cell's values scatter about the glass's.", "atoms_in_the_cell": {"Ga": 2, "Ge": 11, "O": 65, "W": 8, "Zn": 16}, "structure": {"method": "A learned potential's quench, last relaxed in r²SCAN+rVV10 by our DFT code.", "cubic_cell_side_angstrom": 11.124, "positions_angstrom": {"Ga": [[10.49, 10.14, 8.61], [3.07, 9.02, 6.66]], "Ge": [[1.77, 4.58, 8.61], [1.22, 1.53, 8.69], [7.77, 0.82, 3.72], [3.72, 10.98, 9.24], [5.86, 2.3, 9.94], [0.12, 8.89, 0.22], [7.5, 6.45, 7.83], [10.9, 8.41, 6.54], [6.88, 5.03, 5.13], [9.36, 9.65, 4.17], [4.29, 8.01, 9.69]], "O": [[7.33, 1.64, 10.46], [11.1, 10.22, 10.33], [6.17, 2.99, 8.3], [10.63, 5.93, 2.23], [1.54, 7.99, 6.28], [0.99, 1.4, 4.39], [3.64, 10.56, 7.53], [4.4, 1.41, 9.62], [3.6, 0.85, 4.1], [1.02, 5.87, 9.51], [9.27, 0.29, 4.72], [11.05, 10.26, 6.84], [10.66, 3.25, 2.7], [10.59, 6.56, 5.93], [2.05, 0.34, 9.62], [3.65, 9.53, 10.32], [1.27, 3.12, 9.44], [3.71, 6.14, 5.5], [8.56, 1.43, 2.21], [8.68, 10.44, 9.01], [10.15, 2.11, 11.06], [10.19, 9.06, 1.61], [10.65, 8.25, 8.28], [6.19, 8.08, 3.34], [10.62, 1.1, 8.47], [7.57, 9.57, 0.22], [3.86, 1.55, 1.27], [0.22, 0.52, 2.03], [8.19, 1.46, 7.31], [3.78, 7.81, 8.02], [3.5, 7.62, 2.91], [9.08, 7.97, 3.37], [8.28, 5.11, 4.05], [2.01, 4.94, 4.14], [10.36, 3.0, 5.86], [10.23, 7.4, 10.98], [2.15, 4.59, 1.02], [5.98, 5.8, 8.36], [7.95, 6.67, 1.23], [3.49, 4.72, 8.48], [5.98, 7.99, 10.06], [3.23, 3.04, 5.54], [5.53, 3.94, 5.61], [1.06, 4.63, 6.99], [5.56, 1.27, 6.23], [5.5, 5.65, 3.95], [3.83, 6.64, 10.67], [2.29, 10.24, 5.29], [4.12, 3.66, 2.95], [7.81, 8.1, 8.34], [2.54, 10.51, 2.43], [5.89, 10.44, 9.07], [4.46, 8.65, 5.43], [7.81, 10.17, 3.32], [9.0, 5.61, 8.26], [1.63, 8.11, 0.62], [7.15, 6.6, 6.04], [7.82, 4.1, 6.44], [5.24, 3.64, 10.92], [4.88, 9.95, 1.79], [9.28, 8.75, 5.71], [1.89, 1.6, 7.09], [0.05, 9.72, 3.94], [6.07, 0.94, 2.99], [7.61, 2.28, 4.69]], "W": [[3.82, 4.36, 4.52], [9.52, 7.2, 1.69], [6.84, 2.43, 6.69], [10.23, 1.82, 1.66], [4.76, 7.45, 4.12], [7.21, 9.42, 9.6], [1.45, 10.9, 3.9], [4.39, 0.47, 2.54]], "Zn": [[3.61, 1.03, 6.21], [8.92, 1.34, 9.49], [10.03, 4.68, 6.85], [9.28, 3.46, 4.33], [3.2, 8.96, 1.33], [0.98, 4.67, 2.48], [1.98, 6.23, 0.07], [3.68, 3.5, 0.98], [4.33, 6.03, 7.32], [10.05, 1.0, 6.42], [6.76, 9.25, 1.9], [4.9, 5.18, 9.89], [10.38, 6.59, 9.2], [8.94, 6.82, 4.93], [1.18, 2.88, 5.82], [1.41, 6.12, 5.64]]}}, "density": {"method": "The volume that VASP's r²SCAN+rVV10 gave after the learned potential's quench.", "known_error": "It was 4% from the measured density (root mean square) in 45 oxide glasses and dense films.", "g_per_cm3": 5.42}, "thermal_conductivity": {"method": "Calculated by the harmonic theory of Allen and Feldman, in r²SCAN+rVV10 without spin, by our plane-wave PAW DFT code. That relaxed the cell's atoms again at its volume, to 0.003 eV/Å, and found its force constants by perturbation theory, at 500 eV and Γ. They were interpolated to 4×4×4 wavevectors, with the long-ranged forces of the Born charges. A mode's diffusivity sums its couplings to the others by the heat flux, and we gave that sum's delta function a Gaussian's standard deviation of 1 meV, which is four spacings of the lower half of the modes. The modes have Bose–Einstein statistics, and the structure is frozen at every temperature. Anharmonicity, the long free paths of sound waves, any electrons' heat and a film's interfaces are left out.", "known_error": "It usually reads low, and it failed its check on films. For about 55 bulk oxide glasses at room temperature, it gave a median 0.8 of the measured value, and 0.65 to 1.1 for eight in ten. About a quarter of those were measured as diffusivities, which we multiplied by our own heat capacities. For 19 oxide and nitride films the median was 0.8 too, but that range was 0.5 to 1.6, and it predicted the changes between one laboratory's films no better than assuming none. In–Zn and In–Ga–Zn oxides read 0.45 to 0.75, and no oxide of Hf or Zr could be checked. Other temperatures are nearly unchecked, and the cold values can be much lower still, as Si₃N₄'s was at 100 K.", "at_300_k_w_per_m_k": 0.609, "along_x_y_and_z_at_300_k_w_per_m_k": [0.708, 0.602, 0.517], "by_temperature_w_per_m_k": {"100 K": 0.368, "150 K": 0.469, "200 K": 0.533, "250 K": 0.577, "300 K": 0.609, "400 K": 0.65, "500 K": 0.674, "600 K": 0.689}}, "dielectric_response": {"method": "Perturbation theory in r²SCAN+rVV10 by our DFT code, on a shifted 2×2×2 mesh, with the ions' part from the harmonic modes at Γ. One soft mode can dominate that part in a cell.", "known_error": "These weren't themselves checked against measurements. In 356 oxide cells both constants were a median 2% above those of a method in VASP, whose static constant erred by about 25% against measured oxides. That one was 1.6 to 1.8 times too high for five of nine films with much La or Zr, and only 0.4 to 0.6 of the four highest measured constants, those of Nb₂O₅, SrTa₂O₆, LaLuO₃ and a bismuth borate.", "electronic_dielectric_constant": 3.51, "static_dielectric_constant": 10.5, "mean_born_charges_e": {"Ga": 3.31, "Ge": 3.54, "O": -1.86, "W": 4.83, "Zn": 2.29}}, "run_times": ["r²SCAN+rVV10 relaxation, perturbation theory with a field and Allen–Feldman sums in our DFT code (102 atoms): 635 s on 16 vCPUs (AMD EPYC)."]}